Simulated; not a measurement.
{"formula": "Ca8NiCu2", "space_group": "C2/m", "property": "optical response and colour of a metal", "method": {"name": "r²SCAN+rVV10", "program": "dft", "known_error": "In our tests on 21 metals, its reflectance near 633 nm missed the measured one by 4 percentage points in the median, but by 19 to 28 in copper, TiN and AuAl₂, and in an earlier test by 38 in VN."}, "notes": ["The spectrum is that of independent particles, without local fields or spin–orbit coupling. The free electrons' damping isn't calculated, but taken as 0.1 eV. The transitions between bands are smeared by 0.1 eV, and their lifetimes, which would smooth peaks and dips, are left out.", "A reflectance is a flat surface's at normal incidence, and the colour is that of its mirror reflection in daylight. They and ε are means over polarisations. The film is free-standing and has that mean ε, and the sunlight is AM1.5G. The sphere is far smaller than the wavelength, and a value for a range is a mean over photon energy.", "Local fields would change ε most for light polarised perpendicular to its chains.", "The lowest plasmon is taken as the first energy at which ε₁ rises through zero with an ε₂ under 2, or under 5 if that zero is sharp. The strongest peak of energy loss can lie far higher."], "structure": {"cell": {"a": 13.298, "b": 7.4, "c": 7.441, "beta": 91.09}, "sites": [["Ca", "4i", 0.2007, 0, 0.1146], ["Ca", "4i", 0.2913, 0, 0.6104], ["Ca", "8j", 0.0416, 0.2504, 0.7506], ["Ni", "2a", 0, 0, 0], ["Cu", "4i", 0.0876, 0, 0.4514]], "relaxed_in": "r²SCAN+rVV10", "starting_structure": "a calculated one from the Alexandria database"}, "values": {"unscreened_plasma_energy_of_free_electrons_eV": 2.63, "least_unscreened_plasma_energy_over_polarisations_eV": 2.21, "polarisation_of_plasmon_and_onset": "in the direction in which the crystal conducts best", "lowest_plasmon_eV": 5.05, "interband_onset_eV": null, "reflectance_percent": {"450 nm": 57, "550 nm": 68, "633 nm": 70, "650 nm": 70}, "permittivity_at_633_nm": {"ε1": -8.7, "ε2": 6.8}, "interband_ε2": {"0.5 eV": 88, "0.75 eV": 50, "1 eV": 28, "1.25 eV": 18, "1.5 eV": 11, "2 eV": 6.4, "3 eV": 3.1, "5 eV": 2.2}, "plasmonic_quality_−ε1/ε2_at_633_nm": 1.3, "colour_CIELAB": {"L*": 86, "a*": -2, "b*": 8, "C*": 8}, "sunlight_absorbed_by_an_opaque_piece_percent": 29, "daylight_through_a_10_nm_film_percent": 54, "width_of_hyperbolic_range_eV": 0.0, "absorption_of_a_small_sphere_in_water_um2_per_um3": {"400 to 700 nm": 56, "700 to 1350 nm": 5.6}, "mean_interband_ε2_from_800_to_2500_nm": 34}, "ground_state": {"method": "r²SCAN+rVV10", "program": "dft", "energy_above_hull_meV_per_atom": 94, "magnetic_order": "none"}, "notes_on_the_results": {"notes": ["The free electrons' plasma energy is 2.63 eV (3.0 at 18° from a, 2.6 along b and 2.2 at 19° from c). The plasmon is given for light polarised in the direction in which the crystal conducts best. With the transitions between bands, the lowest plasmon lies at 5.05 eV, where that polarisation's ε₁ rises through zero and ε₂, with the free electrons' part, is 1.9.", "For light polarised in the direction in which the crystal conducts best, the ε₂ of the transitions between bands is already over 1 at 0.3 eV, the lowest energy that is looked at, so no onset is given. A clear window, in which it stays under 1 just above the plasmon, is looked for only where the plasmon lies under 5 eV.", "At 633 nm, depending on the polarisation, the reflectance runs from 69 to 71%, a contrast of 2 points.", "Between 0.5 and 5 eV, a small sphere of it in water absorbs with its most prominent peak at 3.28 eV, where its cross-section for each volume is 105 μm² per μm³ and ε is −2.6 + 2.6i for the polarisation that absorbs most. The sphere's plasmon needs ε₁ near −3.5 and a small ε₂.", "From 5.05 eV to 5.56 eV, ε₁ is negative for one polarisation and positive for another, and that is the widest of several such stretches. But to count as hyperbolic it has to be larger in size than ε₂ in both, and no such range is 0.05 eV wide. Within that stretch it comes nearest at 5.40 eV, where ε is −0.17 + 2.2i at 18° from c and 0.18 + 2.3i at 16° from a."]}, "run_times": {"this_property": ["r²SCAN+rVV10 single point with independent-particle optics (11 atoms, 180 k-points, 90-point k-mesh for the optics, 213 bands, k·p interpolation between the k-points): 67 s on 16 vCPUs (AMD EPYC)."]}}